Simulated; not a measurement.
{"what": "Modifying a surface, as before an etch: H replaced by F, on Ge(111), with one H on each top Ge atom", "coverage": "1 exchange in the cell, which is 0.8 per nm², or 1/9 for each (1×1) cell of the unreconstructed face", "series": "The coverage changes, through 1, 3, 6 and 9 in the cell.", "method": "Plane-wave PAW DFT in our DFT code, with a smooth cutoff centred on 570 eV, a Γ-centred 3×3 mesh, a dipole correction, and Gaussian smearing of 0.02 eV, extrapolated to zero. Slabs and gases were relaxed in r²SCAN+rVV10. RPBE, rev-vdW-DF2 and HSE06 are single points on the r²SCAN+rVV10 structures and lattice, and of those only rev-vdW-DF2 has dispersion. The cell keeps the untreated lattice, so a modified layer can be strained. Energies have no zero-point, thermal or spin–orbit terms, and none is a barrier. Each slab's energy had a search for lower electronic states, spin-polarised ones included (a lighter one in HSE06). Each gas is the lowest of a few shapes, in each functional's own lowest spin, which needn't be the measured ground state.", "starting_surface": "Ge₅₄H₁₈, over 124.7 Å². The slab was cut from the bulk crystal, with 3 bilayers and an H-capped back. The lowest bilayer and its H are held.", "search": "Basin hopping with short anneals, on the learned potentials PET-MAD-XS and PET-MAD-S (1.6), which have no spin, tried 5,290 structures, with the added atoms on the surface, in its bonds and beneath it. The lowest structures on like materials and with other added elements were also tried here, first on a learned potential. The surface's own atoms could move, but none was added or lost beyond the exchange, which fixes only the net composition. A structure didn't count if a molecule had come off (but for a hydride that hydrogen bonds hold), if two like added atoms had bonded, if one lay among the held atoms, or if it stood over 6 Å above the starting top. DFT calculated 2 of them and relaxed 1, with PET-MAD-S choosing the optimiser's steps. The lowest in this cell needn't be the real surface's form, nor one that it can reach.", "known_errors": "This kind's check against measurements passed for structures, and missed for energies and levels. In r²SCAN+rVV10, 25 bond lengths of adatoms on metals, Si and Ge were off by a mean 1.3% (0.03 Å), and the commonest site was right in all 30 layers, though for I on Ni(100) the lowest structure was a rebuilt one, and not the measured overlayer. It overbound H, O, Cl and I on metals by a mean 12% of the bond to the free atom (0.41 eV in 14 cases, against a mark of 8%), and by 28% in the four with a halogen. On those 14, rev-vdW-DF2 erred by 12% and RPBE by 5%. They take the lowest calculated coverage, which can be below the measured one. In r²SCAN+rVV10, eight changes of a work function, ionisation energy or electron affinity were off by a mean 38% (0.51 eV, against a mark of 25%), and 11 of 12 measured signs were right. The largest error was 87% (2.6 eV), for O on diamond, where the search found a rebuilt layer that the real surface needn't have. No binding energy was checked on a semiconductor. Against nine measured enthalpies of reactions among main-group gases, the bare electronic energies were off by a mean 2% (0.16 eV) in r²SCAN+rVV10, 8% in RPBE, 5% in rev-vdW-DF2 and 2% in HSE06. Against four of tungsten's fluorides, which also lack spin–orbit coupling, r²SCAN+rVV10 overbound by a mean 7% (0.9 eV). Removal energies haven't been checked against measurements, and aren't etch rates. They can jump by several eV between coverages, with how well the hole heals. Of about 1,600 whose remaining atoms another calculation also reached, a fifth were over 10% lower with the rest in its lowest known form. RPBE's removal energies can be far below the others'. In one test each on Si, TiN and HfO₂, relaxing the slabs in RPBE at its own volume raised them by 1, 5 and 19% (up to 0.65 eV), which closed under a fifth of that difference. A second search, twice as hard and from another seed, ended over 0.05 eV a cell above or below the first in 3 of 78 plain overlayers, and in 33 of 76 rebuilt layers. Those 33 differed by a median 3% of the mean reaction energy (0.04 eV), and four by over 10%. On the same structures and one k-point, VASP differed from our DFT code by a mean 0.7% in both 173 reaction energies (0.01 eV) and 100 removal energies (0.03 eV).", "lowest_structure_in_r²SCAN+rVV10": "The added atoms lie on the surface, and break none of its back bonds.", "reaction_energies_eV (negative is downhill)": [{"reaction": "H(surface) + HF(g) → F(surface) + H₂(g)", "mean_from_the_starting_surface": {"r²SCAN+rVV10": -0.42, "RPBE": -0.34, "rev-vdW-DF2": -0.43, "HSE06": -0.22}, "methods_on_its_sign": "they agree"}, {"reaction": "H(surface) + 1/2 F₂(g) → F(surface) + 1/2 H₂(g)", "mean_from_the_starting_surface": {"r²SCAN+rVV10": -3.23, "RPBE": -3.04, "rev-vdW-DF2": -3.14, "HSE06": -3.13}, "methods_on_its_sign": "they agree"}], "taking_off_an_atom": {"about": "The energy to take one atom of the surface into the gas, alone or with ligands from within 5 Å. PET-MAD-S ranked up to 12 unlike atoms that have enough within that reach, mostly with only their own and the nearest others, and DFT relaxed what the easiest of those left behind. That had no further search, so each value is an upper bound on its reaction's energy in this cell. A lone atom was taken from a modified site. Bonds and moves are net changes, since a like atom can drop into the hole. Only these products were tried.", "from_this_surface": [{"leaves_as": "GeF(g)", "its_unpaired_electrons_in_r²SCAN+rVV10": 1, "energy_eV": {"r²SCAN+rVV10": 4.91, "RPBE": 3.46, "rev-vdW-DF2": 3.99, "HSE06": 4.77}, "methods_on_the_sign": "they agree", "bonds_cut": {"Ge–Ge": 3}, "its_ligands": "It had 1 of its 1 ligand already.", "atoms_tried": 3, "largest_move_of_the_rest_Å": 0.21, "doubts": ["Some of these results are doubtful; see the notes after them."], "notes_on_the_results": {"doubts": ["It has little or no gap in r²SCAN+rVV10, and the mesh was chosen for a slab with one."]}}], "from_the_starting_surface": [{"leaves_as": "GeH(g)", "its_unpaired_electrons_in_r²SCAN+rVV10": 1, "energy_eV": {"r²SCAN+rVV10": 5.63, "RPBE": 4.2, "rev-vdW-DF2": 4.74, "HSE06": 5.51}, "methods_on_the_sign": "they agree", "bonds_cut": {"Ge–Ge": 3}, "its_ligands": "It had 1 of its 1 ligand already.", "atoms_tried": 2, "largest_move_of_the_rest_Å": 0.19, "doubts": ["Some of these results are doubtful; see the notes after them."], "notes_on_the_results": {"doubts": ["It has little or no gap in r²SCAN+rVV10, and the mesh was chosen for a slab with one."]}}]}, "the_modified_layer": {"about": "All in r²SCAN+rVV10, as means over each group. For the surface's own atoms, two numbers are the values before and after the modification. Bonds are judged by distance. A back bond joins two of the starting surface's atoms, other than H and terminal groups, and counts as broken once it's 25% longer or another atom has gone into it. ICOHP (more negative for a stronger covalent bond, and not a bond energy) and the bond order ICOBI come from our DFT code's own, still provisional projection, and compare only between bonds of the same elements. Bader's charges are left out where their basins are in doubt. Löwdin's depend on the projection, and show only trends.", "added_atoms": [{"atoms": "1 F, bonded to 1 Ge", "height_over_those_Å": 1.77, "Bader_charge_e": -0.73, "Löwdin_charge_e": -0.49, "F–Ge": {"length_Å": 1.767, "ICOHP_eV": -6.56, "ICOBI": 0.64}}], "lowest_and_highest_added_atom_over_the_starting_top_Å": [0.14, 0.14], "mean_distance_to_the_nearest_like_added_atom_Å": {"F": 12.0}, "the_surface's_atoms": [{"atoms": "1 Ge, bonded to 1 F of the added atoms", "rise_Å": -0.08, "Bader_charge_e": [0.31, 0.66], "change_of_Löwdin_charge_e": 0.49, "back_bonds_an_atom": {"before": 3.0, "kept": 3.0}, "kept_back_bonds": {"to": "Ge", "length_Å": [2.438, 2.439], "ICOHP_eV": [-5.29, -5.39], "ICOBI": [0.904, 0.869]}}], "broken_back_bonds_in_the_cell": 0}, "levels_eV": {"about": "The edges are the highest filled and lowest empty levels on the mesh, from the vacuum over the top face. The whole slab's are often states of its untreated back, so the upper half's take only levels with a third or more of their weight above about the starting slab's middle, and can jump by 1 eV or more as a level crosses that share. They are a thin slab's, which may be surface states, and aren't the bulk's ionisation energy or electron affinity.", "edges": {"r²SCAN+rVV10": {"before": {"whole_slab": [-4.54, -3.73], "upper_half": [-4.54, -3.73]}, "after": {"whole_slab": [-4.83, -4.04], "upper_half": [-4.83, -4.04]}}, "HSE06": {"before": {"whole_slab": [-4.7, -3.52], "upper_half": [-4.7, -3.52]}, "after": {"whole_slab": [-5.01, -3.84], "upper_half": [-5.01, -3.84]}}}, "rise_of_the_vacuum_level_over_the_held_atoms'_potential": {"r²SCAN+rVV10": 0.31, "RPBE": 0.29, "rev-vdW-DF2": 0.29, "HSE06": 0.32}}, "other_structures": {"others_that_r²SCAN+rVV10_relaxed_to_within_0.01_to_0.2_eV_a_cell": 0}, "structure": {"about": "Relaxed in r²SCAN+rVV10, in Cartesian Å, and without its 45 deepest atoms.", "cell": [[12.0, 0.0, 0.0], [-6.0, 10.392, 0.0], [0.0, 0.0, 30.0]], "added": ["F 2.00 10.39 12.51"], "others": ["H 4.00 6.92 12.38", "H 0.00 6.92 12.38", "H -5.99 10.39 12.38", "H -2.00 3.47 12.38", "H 6.00 3.47 12.38", "H -2.01 10.39 12.38", "H 2.00 3.46 12.38", "H 8.00 6.93 12.38", "Ge -5.99 10.39 10.84", "Ge 4.01 6.92 10.84", "Ge 6.00 3.47 10.84", "Ge -2.00 3.47 10.84", "Ge -0.01 6.92 10.84", "Ge -2.01 10.39 10.84", "Ge 2.00 3.46 10.84", "Ge -4.00 6.93 10.83", "Ge 2.00 10.39 10.75", "Ge 4.00 4.62 10.05", "Ge 2.00 1.15 10.05", "Ge 0.00 4.62 10.05", "Ge 8.00 4.62 10.05", "Ge -2.00 8.08 10.05", "Ge 6.00 8.08 10.05", "Ge 2.00 8.05 10.05", "Ge 10.02 1.17 10.05", "Ge 5.98 1.17 10.05"]}, "run_times": ["r²SCAN+rVV10 relaxation of the starting surface in our DFT code, with other functionals' single points (72 atoms): 608 s on 16 vCPUs (AMD EPYC).", "r²SCAN+rVV10 relaxations of a gas in our DFT code, with other functionals' single points, 5 runs (2 atoms): 29 to 1,851 s each on 8 vCPUs (AMD EPYC).", "relaxations with the treatment undone, on the learned potential PET-MAD-S (1.6): 50 s on 16 vCPUs (Intel Xeon).", "r²SCAN+rVV10 relaxations of the surfaces that products leave behind, in our DFT code, with other functionals' single points, 2 runs (70 atoms): 3,005 to 4,985 s each on 16 vCPUs (AMD EPYC).", "HSE06 single points in our DFT code, from r²SCAN+rVV10's states (70 atoms): 98 s on one H200.", "a look for atoms to remove, on the learned potential PET-MAD-S (1.6), 2 runs: 16 to 20 s each on 16 vCPUs (AMD EPYC 9755, Intel Xeon).", "basin hopping on the learned potentials PET-MAD-XS and PET-MAD-S (1.6), 2 runs (72 atoms): 527 to 629 s each on 16 vCPUs (AMD EPYC).", "r²SCAN+rVV10 relaxations of a coverage's candidates in our DFT code, with other functionals' single points (72 atoms): 3,130 s on 16 vCPUs (Intel Xeon).", "relaxations with a learned potential, and not DFT, 3 runs (72 atoms): 1 s each on one shared H100.", "HSE06 single points in our DFT code, from r²SCAN+rVV10's states (70 atoms): 108 s on one H100."]}